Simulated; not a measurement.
{"formula": "Fe8O9", "space_group": "P-1", "property": "electric field gradients and quadrupole couplings", "method": {"name": "r²SCAN+U (U = 2.5 eV on Fe)", "program": "dft", "known_error": "In our tests on 74 crystals, none a known magnet or with a U, 83 quadrupole couplings lay typically 10% from the measured ones, but small ones can be far off, and in four salts with nearly degenerate d orbitals Fe's Mössbauer splittings were mostly 1.6 to 3 times too large."}, "notes": ["The gradients are for atoms at rest. Vzz is the tensor's principal value of largest size. A coupling is the size of eQVzz/h, for the isotope's tabulated quadrupole moment Q (Stone, IAEA, INDC(NDS)-0833, 2021). A site's number counts its element's sites in the structure's order.", "The gradients are those of the magnetic state, whose order, uneven filling of the orbitals or slight distortion can give a site a gradient or an asymmetry that the structure's symmetry forbids. Where it makes a site's atoms differ, the largest is given. An NQR line leaves out the hyperfine field of that order, which would split it.", "The remaining notes are on the crystal's structure and ground state.", "In our tests on oxides, the gap in r²SCAN with a U missed measured ones by 0.5 eV on average, and was about as often too wide as too narrow.", "r²SCAN+U can choose the wrong magnetic order, or give one to a crystal that really has none."], "caution": "Some of these results are doubtful; see the notes after them.", "structure": {"cell": {"a": 6.1, "b": 6.777, "c": 9.145, "alpha": 103.23, "beta": 90.32, "gamma": 102.65}, "sites": [["Fe", "1a", 0, 0, 0], ["Fe", "1d", 0.5, 0, 0], ["Fe", "2i", 0.006, 0.0093, 0.3306], ["Fe", "2i", 0.1641, 0.6582, 0.4374], ["Fe", "2i", 0.1685, 0.6723, 0.779], ["Fe", "2i", 0.1719, 0.6542, 0.1122], ["Fe", "2i", 0.3368, 0.335, 0.8885], ["Fe", "2i", 0.3409, 0.3334, 0.5586], ["Fe", "2i", 0.4879, 0.0194, 0.3329], ["O", "2i", 0.061, 0.3446, 0.0535], ["O", "2i", 0.0681, 0.3364, 0.7216], ["O", "2i", 0.0814, 0.3452, 0.4113], ["O", "2i", 0.2197, 0.9689, 0.1608], ["O", "2i", 0.2363, 0.9892, 0.5076], ["O", "2i", 0.2687, 0.0143, 0.8436], ["O", "2i", 0.3891, 0.6692, 0.6029], ["O", "2i", 0.3929, 0.652, 0.9563], ["O", "2i", 0.4092, 0.6929, 0.2902]], "relaxed_in": "r²SCAN+U (U = 2.5 eV on Fe)", "starting_structure": "a calculated one from the Materials Project"}, "values": {"sites": {"Fe1": {"Vzz_1e21_V_per_m2": 14.6, "asymmetry": 0.16}, "Fe2": {"Vzz_1e21_V_per_m2": 12.9, "asymmetry": 0.18}, "Fe3": {"Vzz_1e21_V_per_m2": 14.6, "asymmetry": 0.07}, "Fe4": {"Vzz_1e21_V_per_m2": 2.61, "asymmetry": 0.4}, "Fe5": {"Vzz_1e21_V_per_m2": 16.0, "asymmetry": 0.16}, "Fe6": {"Vzz_1e21_V_per_m2": 3.69, "asymmetry": 0.43}, "Fe7": {"Vzz_1e21_V_per_m2": 13.1, "asymmetry": 0.35}, "Fe8": {"Vzz_1e21_V_per_m2": 16.1, "asymmetry": 0.13}, "Fe9": {"Vzz_1e21_V_per_m2": 14.4, "asymmetry": 0.07}, "O1": {"Vzz_1e21_V_per_m2": -2.1, "asymmetry": 0.61, "Vzz_axis": "at 87° to its shortest bond (to Fe)", "isotope": "17O", "quadrupole_coupling_size_MHz": 1.3, "highest_NQR_line_MHz": 0.367}, "O2": {"Vzz_1e21_V_per_m2": 1.34, "asymmetry": 0.92, "Vzz_axis": "at 36° to its shortest bond (to Fe)", "isotope": "17O", "quadrupole_coupling_size_MHz": 0.826, "highest_NQR_line_MHz": 0.222}, "O3": {"Vzz_1e21_V_per_m2": 1.73, "asymmetry": 0.93, "Vzz_axis": "towards a neighbouring Fe", "isotope": "17O", "quadrupole_coupling_size_MHz": 1.07, "highest_NQR_line_MHz": 0.286}, "O4": {"Vzz_1e21_V_per_m2": -1.71, "asymmetry": 0.47, "Vzz_axis": "at 17° to its shortest bond (to Fe)", "isotope": "17O", "quadrupole_coupling_size_MHz": 1.06, "highest_NQR_line_MHz": 0.305}, "O5": {"Vzz_1e21_V_per_m2": 1.79, "asymmetry": 0.39, "Vzz_axis": "at 75° to its shortest bond (to Fe)", "isotope": "17O", "quadrupole_coupling_size_MHz": 1.11, "highest_NQR_line_MHz": 0.323}, "O6": {"Vzz_1e21_V_per_m2": -0.75, "asymmetry": 0.49, "Vzz_axis": "at 32° to its shortest bond (to Fe)", "isotope": "17O", "quadrupole_coupling_size_MHz": 0.463, "highest_NQR_line_MHz": 0.133}, "O7": {"Vzz_1e21_V_per_m2": -1.52, "asymmetry": 0.71, "Vzz_axis": "at 15° to its shortest bond (to Fe)", "isotope": "17O", "quadrupole_coupling_size_MHz": 0.942, "highest_NQR_line_MHz": 0.262}, "O8": {"Vzz_1e21_V_per_m2": -1.75, "asymmetry": 0.25, "Vzz_axis": "at 16° to its shortest bond (to Fe)", "isotope": "17O", "quadrupole_coupling_size_MHz": 1.08, "highest_NQR_line_MHz": 0.321}, "O9": {"Vzz_1e21_V_per_m2": -3.14, "asymmetry": 0.18, "Vzz_axis": "towards a neighbouring Fe", "isotope": "17O", "quadrupole_coupling_size_MHz": 1.94, "highest_NQR_line_MHz": 0.579}}}, "ground_state": {"method": "r²SCAN+U", "program": "dft", "energy_above_hull_meV_per_atom": 46, "magnetic_order": "antiferromagnetic"}, "notes_on_the_results": {"notes": ["By Löwdin's projections, O1's p orbital along the axis of Vzz holds 1.77 electrons, and the two across it 1.74 each on average; O5's p orbital along the axis of Vzz holds 1.73 electrons, and the two across it 1.77 each on average; O9's p orbital along the axis of Vzz holds 1.80 electrons, and the two across it 1.73 each on average. These counts move charge from anions to cations, so they compare only between sites with like neighbours, and to about 0.03 electron. In our tests an imbalance of under 0.2 electron followed the gradient poorly.", "Where the asymmetry is near 1, Vzz's sign and axis say little.", "The remaining notes are on the crystal's structure and ground state.", "The crystal's relaxation began in space group P1 with 34 atoms in the primitive cell, and ended within 0.03 Å of the higher symmetry of space group P-1.", "The lowest calculated mixture of competing phases rests on the fitted energy of Fe, with which that metal's compounds are usually off by 0.1 eV for each of its atoms, and seldom by over 0.3. Alloys and other metal-rich compounds of Fe are left out in r²SCAN+U, and one of them might lower the mixture.", "The electrons with a U may settle in several states, and this is the lowest that a search found in this cell."]}, "run_times": {"this_property": ["r²SCAN+U single point with electric field gradients (68 atoms, 60 k-points, spin-polarised): 24 min on 16 vCPUs (AMD EPYC).", "r²SCAN+U single point (68 atoms, 60 k-points, spin-polarised): 12 min on 32 vCPUs (AMD EPYC).", "Together these used 13 vCPU-hours."]}}